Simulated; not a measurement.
{"material": "LaRu₂ on Ga₂AsP(001)", "family": "metallic compounds on III–V and II–VI semiconductors", "design": {"semiconductor": "Ga2AsP", "face": "(001)", "contact": "LaRu2"}, "name": "LaRu₂ on Ga₂AsP(001)", "semiconductor": "Ga2AsP", "semiconductor_face": "(001)", "contact": "LaRu2", "contact_structure": "relaxed from COD 1523459", "contact_space_group": "Fd-3m", "spin": "none, so any magnetic order is left out", "terminating_element": null, "segregated_element": null, "method": "Periodic cells of alternating semiconductor and contact, each with two interfaces and its own orientation of the contact, which takes the strain. The learned potential PET-MAD chose each cell's endings and arrangement. Our DFT code then relaxed all but the semiconductor's middle in r²SCAN (PAW, 480 eV). A barrier joins r²SCAN's Fermi level to the bulk's HSE06 band edges through the electrostatic potential in that middle, with spin–orbit coupling in the valence edge. It and the interface energy are means of the cell's two interfaces. The interface energy is against the bulk semiconductor and the strained contact, whose strain energy is the learned potential's, at the chemical potentials given, which are in the middle of any range that is left free, and against the pure element for any added atoms. That with no reservoir has each cell at the potentials that favour it least, of those that the two crystals allow with the difference between the two mixed elements held as given. A relaxation has settled once its forces are under 0.12 eV/Å and the next step promises under 0.03 eV, or once they are under 0.35 eV/Å and two steps have gained under 0.03 eV.", "check_against_measurements": {"summary": "This method failed its comparison with measurements on such contacts. Against 47 published barriers of cleanly laid contacts on III–V crystals, nearly all pure metals and two on an antimony-covered face, it was 0.30 eV off (root mean square), and 0.19 eV too low on average. The difference between two contacts on one crystal was 0.22 eV off, which is worse than the 0.17 eV of predicting none, though the difference between two semiconductors under one metal did beat that. These compounds, the ordered alloys and interface energies are unchecked. So these values are this method's, and aren't known to be a real contact's.", "properties": {}}, "notes": ["arsenic's chemical potential is against its layers as r²SCAN relaxed them, which lie much further apart than in grey arsenic", "every interface is clean and at 0 K; the search lets the outer 3 to 4 Å of each crystal mix, which for a reactive metal can take up most or all of the contact, as that may be only 11 Å thick", "the search is short and can miss the lowest arrangement, and the barriers have no image lowering or band bending", "the k-mesh is shifted to leave out the zone's centre, so states at a band's very edge aren't sampled; a negative barrier means that the Fermi level lies in the band, and its size is rough", "VASP supplied the band edges' small steps from the k-mesh to the true extrema, and the spin–orbit shift", "the two mixed elements' chemical potentials differ as the energies of formation of GaAs and GaP do, or as nearly as the contact allows", "Ga₂AsP is an ordered crystal, which stands for the alloy with equal parts"], "caution": "Some of these results are doubtful; see the notes after them.", "electron_barrier_eV": 0.96, "hole_barrier_eV": 0.84, "hse06_band_gap_eV": 1.81, "interface_energy_J_per_m2": -1.44, "interface_energy_with_no_reservoir_J_per_m2": -1.09, "values_are": "means over the cells", "cells_without_a_result": 0, "barrier_standard_error_eV": 0.14, "barrier_standard_error_is": "from the 0.14 eV by which such a contact's cells usually scatter", "chemical_potentials_against_the_elements_eV": {"Ga": -0.44, "As": -0.44, "P": -0.59, "La": -0.15, "Ru": -0.08}, "cells": [{"contact_face": "(100)", "contact_strains_percent": [2.4, 2.4], "area_angstrom2": 61.8, "formula": "As20Ga36La20P20Ru28", "electron_barrier_eV": 0.96, "hole_barrier_eV": 0.84, "interface_energy_J_per_m2": -1.44, "rough_electron_barriers_at_the_semiconductors_upper_and_lower_faces_from_the_field_in_its_middle_eV": [0.83, 1.1], "k_mesh": [4, 4, 1], "largest_force_eV_per_angstrom": 0.103, "relaxation_settled": true, "thickest_mixed_layer_angstrom": 3.7, "contact_atoms": 48, "contact_atoms_over_3.6_angstrom_from_the_semiconductors": 25, "structure_from_the_learned_potential": {"lattice_angstrom": [[7.861, 0.0, 0.0], [0.0, 7.861, 0.0], [0.647, 0.035, 42.419]], "species": ["Ru", "Ru", "Ru", "Ru", "La", "La", "Ru", "Ru", "Ru", "Ru", "La", "La", "P", "P", "Ga", "Ga", "P", "P", "Ga", "Ga", "La", "La", "As", "As", "As", "As", "Ga", "Ga", "Ga", "Ga", "P", "P", "P", "P", "Ga", "Ga", "Ga", "Ga", "As", "As", "As", "As", "Ga", "Ga", "Ga", "Ga", "P", "P", "P", "P", "Ga", "Ga", "Ga", "Ga", "As", "As", "As", "As", "Ga", "Ga", "Ga", "Ga", "P", "P", "P", "P", "Ga", "Ga", "Ga", "Ga", "As", "As", "As", "As", "Ga", "Ga", "Ga", "Ga", "P", "P", "P", "P", "Ga", "Ga", "Ga", "Ga", "La", "La", "As", "As", "La", "As", "La", "Ru", "Ru", "Ru", "As", "Ru", "La", "La", "Ru", "Ru", "Ru", "Ru", "La", "La", "Ru", "Ru", "Ru", "Ru", "La", "La", "Ru", "Ru", "Ru", "Ru", "La", "La", "Ru", "Ru", "Ru", "Ru", "La", "La"], "cartesian_positions_angstrom": [[5.691, 1.825, -17.076], [1.764, 5.76, -17.104], [-0.06, 7.522, -17.065], [3.877, 3.592, -17.101], [4.697, 6.668, -16.323], [0.788, 2.751, -16.326], [1.813, 7.534, -14.93], [5.75, 3.601, -14.93], [3.776, 1.798, -15.195], [7.693, 5.74, -15.193], [2.904, 4.593, -13.876], [6.835, 0.665, -13.857], [1.799, 1.74, -13.768], [5.726, 5.67, -13.768], [7.825, 3.728, -13.496], [3.894, 7.657, -13.495], [0.772, 6.351, -13.254], [4.7, 2.425, -13.256], [1.157, 3.952, -11.091], [5.083, 7.884, -11.088], [5.763, 3.975, -11.147], [1.833, 0.041, -11.144], [7.803, 1.944, -9.885], [3.875, 5.876, -9.881], [7.848, 5.93, -9.822], [3.918, 2.001, -9.822], [1.92, 1.998, -8.31], [5.852, 5.928, -8.308], [5.847, 1.938, -8.286], [1.917, 5.869, -8.284], [5.901, -0.003, -6.95], [5.891, 3.933, -6.969], [1.96, 7.866, -6.969], [1.97, 3.927, -6.951], [0.0, 0.0, -5.61], [7.861, 3.931, -5.61], [3.93, 7.862, -5.61], [3.93, 3.931, -5.61], [0.0, 1.965, -4.171], [0.0, 5.896, -4.171], [3.93, 1.965, -4.171], [3.93, 5.896, -4.171], [5.896, 1.965, -2.731], [5.896, 5.896, -2.731], [1.965, 1.965, -2.731], [1.965, 5.896, -2.731], [5.896, 0.0, -1.39], [5.896, 3.931, -1.39], [1.965, 7.862, -1.39], [1.965, 3.931, -1.39], [0.0, 0.0, -0.048], [7.861, 3.931, -0.048], [3.93, 7.862, -0.048], [3.93, 3.931, -0.048], [0.0, 1.965, 1.39], [0.0, 5.896, 1.39], [3.93, 1.965, 1.39], [3.93, 5.896, 1.39], [5.896, 1.965, 2.83], [5.896, 5.896, 2.83], [1.965, 1.965, 2.83], [1.965, 5.896, 2.83], [5.896, 0.0, 4.172], [5.896, 3.931, 4.172], [1.965, 7.862, 4.172], [1.965, 3.931, 4.172], [0.0, 0.0, 5.513], [7.861, 3.931, 5.513], [3.93, 7.862, 5.513], [3.93, 3.931, 5.513], [-0.023, 1.962, 6.978], [0.012, 5.899, 6.925], [3.96, 1.961, 6.943], [3.934, 5.897, 7.001], [1.998, 1.974, 8.32], [1.921, 5.931, 8.403], [5.958, 5.926, 8.381], [5.871, 1.952, 8.443], [1.836, 3.892, 9.71], [1.894, 0.077, 9.765], [5.921, 7.841, 9.828], [5.847, 3.96, 9.788], [3.819, 7.195, 10.888], [7.762, 3.171, 11.001], [3.758, 4.638, 10.937], [0.042, 0.42, 11.292], [2.525, 2.261, 12.367], [6.036, 5.79, 12.426], [0.436, 4.27, 13.335], [4.011, 0.012, 13.356], [6.556, 1.733, 13.72], [4.322, 3.895, 14.24], [1.586, 6.65, 14.779], [1.896, 3.293, 15.062], [4.799, 6.348, 15.16], [6.617, 7.716, 15.898], [0.546, 1.607, 16.118], [3.527, 4.654, 16.492], [7.044, 4.513, 16.388], [3.792, 1.265, 16.417], [6.485, 1.831, 17.764], [0.624, 7.583, 17.721], [2.38, 5.988, 18.091], [4.758, 3.588, 18.24], [5.468, 6.77, 18.57], [1.576, 2.893, 18.687], [4.478, 1.664, 19.746], [0.438, 5.701, 19.667], [6.653, 3.904, 19.796], [2.692, 7.866, 19.712], [7.503, 0.795, 20.509], [3.53, 4.826, 20.759], [2.456, 1.869, 21.615], [6.433, 5.863, 21.62], [0.637, 3.677, 21.653], [4.613, 7.636, 21.633], [1.505, 6.735, 22.465], [5.479, 2.754, 22.451], [0.493, 1.764, 23.436], [4.437, 5.708, 23.475], [2.603, 3.844, 23.519], [6.561, 7.8, 23.52], [3.424, 0.801, 24.333], [7.356, 4.727, 24.342]]}, "structure_relaxed_in_r2scan": {"lattice_angstrom": [[7.861, 0.0, 0.0], [0.0, 7.861, 0.0], [0.584, 0.134, 42.787]], "species": ["Ru", "Ru", "Ru", "Ru", "La", "La", "Ru", "Ru", "Ru", "Ru", "La", "La", "P", "P", "Ga", "Ga", "P", "P", "Ga", "Ga", "La", "La", "As", "As", "As", "As", "Ga", "Ga", "Ga", "Ga", "P", "P", "P", "P", "Ga", "Ga", "Ga", "Ga", "As", "As", "As", "As", "Ga", "Ga", "Ga", "Ga", "P", "P", "P", "P", "Ga", "Ga", "Ga", "Ga", "As", "As", "As", "As", "Ga", "Ga", "Ga", "Ga", "P", "P", "P", "P", "Ga", "Ga", "Ga", "Ga", "As", "As", "As", "As", "Ga", "Ga", "Ga", "Ga", "P", "P", "P", "P", "Ga", "Ga", "Ga", "Ga", "La", "La", "As", "As", "La", "As", "La", "Ru", "Ru", "Ru", "As", "Ru", "La", "La", "Ru", "Ru", "Ru", "Ru", "La", "La", "Ru", "Ru", "Ru", "Ru", "La", "La", "Ru", "Ru", "Ru", "Ru", "La", "La", "Ru", "Ru", "Ru", "Ru", "La", "La"], "cartesian_positions_angstrom": [[5.716, 1.544, -17.336], [1.79, 5.495, -17.356], [-0.007, 7.298, -17.325], [3.915, 3.394, -17.317], [4.723, 6.495, -16.506], [0.795, 2.553, -16.511], [1.797, 7.483, -15.456], [5.73, 3.554, -15.478], [3.863, 1.654, -15.339], [7.793, 5.579, -15.326], [2.911, 4.428, -14.211], [6.84, 0.49, -14.196], [1.884, 1.489, -13.912], [5.816, 5.405, -13.914], [7.673, 3.617, -13.642], [3.734, 7.563, -13.64], [1.045, 6.448, -13.534], [4.978, 2.528, -13.548], [1.11, 3.942, -11.3], [5.042, 7.873, -11.301], [5.683, 3.949, -11.115], [1.749, 0.021, -11.113], [7.828, 1.992, -9.84], [3.899, 5.923, -9.844], [7.836, 5.877, -9.838], [3.905, 1.947, -9.84], [1.928, 1.998, -8.311], [5.858, 5.929, -8.312], [5.851, 1.936, -8.311], [1.923, 5.866, -8.312], [5.906, 0.001, -6.95], [5.883, 3.932, -6.968], [1.953, 7.861, -6.969], [1.976, 3.932, -6.95], [0.0, 0.0, -5.61], [7.861, 3.931, -5.61], [3.93, 7.862, -5.61], [3.93, 3.931, -5.61], [0.0, 1.965, -4.171], [0.0, 5.896, -4.171], [3.93, 1.965, -4.171], [3.93, 5.896, -4.171], [5.896, 1.965, -2.731], [5.896, 5.896, -2.731], [1.965, 1.965, -2.731], [1.965, 5.896, -2.731], [5.896, 0.0, -1.39], [5.896, 3.931, -1.39], [1.965, 7.862, -1.39], [1.965, 3.931, -1.39], [0.0, 0.0, -0.048], [7.861, 3.931, -0.048], [3.93, 7.862, -0.048], [3.93, 3.931, -0.048], [0.0, 1.965, 1.39], [0.0, 5.896, 1.39], [3.93, 1.965, 1.39], [3.93, 5.896, 1.39], [5.896, 1.965, 2.83], [5.896, 5.896, 2.83], [1.965, 1.965, 2.83], [1.965, 5.896, 2.83], [5.896, 0.0, 4.172], [5.896, 3.931, 4.172], [1.965, 7.862, 4.172], [1.965, 3.931, 4.172], [0.0, 0.0, 5.513], [7.861, 3.931, 5.513], [3.93, 7.862, 5.513], [3.93, 3.931, 5.513], [-0.024, 1.96, 6.974], [0.006, 5.903, 6.915], [3.95, 1.963, 6.935], [3.94, 5.9, 7.006], [1.996, 1.958, 8.346], [1.912, 5.915, 8.409], [5.973, 5.928, 8.412], [5.859, 1.954, 8.444], [1.865, 3.895, 9.705], [1.903, 0.043, 9.778], [5.927, 7.86, 9.829], [5.869, 3.961, 9.784], [3.846, 7.193, 10.92], [7.786, 3.174, 11.006], [3.792, 4.604, 10.938], [0.04, 0.371, 11.297], [2.539, 2.334, 12.458], [5.97, 5.758, 12.643], [0.355, 4.176, 13.448], [4.018, 0.025, 13.432], [6.54, 1.702, 13.799], [4.242, 3.851, 14.435], [1.645, 6.531, 14.717], [1.846, 3.206, 15.2], [4.74, 6.242, 15.258], [6.63, 7.561, 15.849], [0.548, 1.462, 16.144], [3.61, 4.457, 16.729], [7.202, 4.455, 16.566], [3.801, 1.032, 16.602], [6.641, 1.698, 17.868], [0.6, 7.448, 17.692], [2.295, 5.87, 18.069], [4.877, 3.309, 18.371], [5.497, 6.638, 18.727], [1.586, 2.677, 18.839], [4.354, 1.561, 19.981], [0.555, 5.508, 19.719], [6.641, 3.853, 19.946], [2.7, 7.622, 19.733], [7.504, 0.661, 20.663], [3.517, 4.696, 20.82], [2.515, 1.773, 21.739], [6.391, 5.67, 21.726], [0.62, 3.53, 21.758], [4.618, 7.508, 21.746], [1.521, 6.607, 22.546], [5.48, 2.653, 22.645], [0.477, 1.593, 23.55], [4.412, 5.563, 23.604], [2.545, 3.712, 23.636], [6.531, 7.663, 23.606], [3.428, 0.711, 24.415], [7.385, 4.659, 24.433]]}}], "notes_on_the_results": {"notes": ["in cell 1 the two interfaces together are rich in the semiconductor's anions, as the search could choose among a face's endings and add atoms; a real contact with fewer to draw on could have another barrier", "in its cell the two crystals have mixed, so the interface isn't abrupt: the barrier there is that of the mixed layer found, and not of the contact's own crystal and face, and the interface energy includes the heat of that reaction, as far as this thin cell and short search let it go", "the search could add or remove atoms at the chemical potentials given, as if from a reservoir, and the interface energy includes what that gained; had the two crystals been their only source, with pure elements left over or the alloy's proportions shifted, the same cells would give −1.09 J/m², or less if those elements reacted in turn", "the learned potential has this contact's own cell up to 5% from r²SCAN's, so its choice of cells, and the strain energy that the interface energy rests on, are less sure", "along (001) this ordered alloy is a stack of pure planes, and the search tried only three of each face's four endings, so which parent compound's layer meets the contact, and a surplus of up to a plane, may come from that limit or from only a slight preference"]}, "run_times": ["structure search with the learned potential PET-MAD, 2 runs (124 to 157 atoms): 381 to 660 s each on 16 vCPUs (AMD EPYC, Intel Xeon).", "r²SCAN relaxation in our DFT code (124 atoms): 348 s on 16 vCPUs (AMD EPYC).", "r²SCAN single point in our DFT code (124 atoms): 1,379 s on 16 vCPUs (Intel Xeon)."]}